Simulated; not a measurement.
{"formula": "SrInAlF6", "space_group": "P312", "property": "elastic stiffness", "method": {"name": "r²SCAN, from the stresses under strains of about 1% with the atoms relaxed, at 0 K", "program": "dft", "known_error": "In our tests of r²SCAN on semiconductors and insulators without moments, the bulk modulus was typically 6% from the measured one (167 crystals), and the shear modulus 4%, mostly too high (57)."}, "notes": ["The constants are the independent ones, in Voigt's notation, with x along a and y in the plane of a and b.", "The remaining notes are on the crystal's structure and ground state.", "The gap of a halide in r²SCAN is typically 25 to 35% too narrow, by our tests."], "values": {"bulk_modulus_GPa": null, "shear_modulus_GPa": null, "young_modulus_GPa": null, "poisson_ratio": null, "elastically_stable": false, "elastic_constants_GPa": {"C11": 61.5, "C12": 66.6, "C13": 19.3, "C33": 22.6, "C44": 7.3, "C15": 2.4}, "density_g_per_cm3": 3.58}, "structure": {"cell": {"a": 5.836, "c": 5.395}, "sites": [["Sr", "1a", 0, 0, 0], ["In", "1d", "1/3", "2/3", 0.5], ["Al", "1e", "2/3", "1/3", 0], ["F", "6l", 0.4063, 0.0798, 0.8085]], "relaxed_in": "r²SCAN", "starting_structure": "a calculated one from the Alexandria database"}, "ground_state": {"method": "r²SCAN", "program": "dft", "energy_above_hull_meV_per_atom": 128, "magnetic_order": "none"}, "notes_on_the_results": {"notes": ["The crystal is mechanically unstable, and has no moduli: a strain in the proportions ε₄ = 0.2, ε₆ = 1 lowers its energy."]}, "run_times": {"this_property": ["r²SCAN relaxation in a fixed cell for the elastic constants, 4 runs (9 atoms, 150 k-points): from 14 s (6 steps) to 32 s (5 steps) on 16 vCPUs (Intel Xeon), summing to 84 s.", "r²SCAN relaxation in a fixed cell for the elastic constants (9 atoms, 150 k-points, 1 step): 15 s on 4 vCPUs (Intel Xeon).", "Together these used 23 vCPU-minutes."]}}